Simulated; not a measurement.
{"material": "amorphous Ag₁₁Te₈₉", "family": "infrared chalcogenide glasses", "design": {"base": "Te", "second": "Ag", "second_percent": 11, "third": null, "third_percent": 0, "fourth": null, "fourth_percent": 0}, "nominal_atomic_percent": {"Ag": 11.0, "Te": 89.0}, "method": "One cell of this glass, which learned potentials quenched from the melt and DFT then relaxed. One cell's values scatter about the glass's. The melts were cooled under a load, which was chosen to bring six trial glasses near their measured densities. So fast a quench leaves more disorder than a real glass has, and the composition may really crystallise or unmix. VASP then calculated the cells in r²SCAN+rVV10 at one k-point, without spin. A cell counts as relaxed if no force is over 0.15 eV/Å. A learned potential proposes how the ions follow a strain or a field, and directions in which it slides are pinned. That can leave one cell's modulus a fifth too high. The moduli are Voigt's averages, an upper bound. Neighbours are counted within 0.4 Å of the sum of their covalent radii but not across four-membered rings, and their means are over the atoms. The mean bond length averages each kind of bond's median. The formation energy is from the elements' crystals and molecules, whose runs had their own cutoff and k-meshes, with no correction. The electrons' responses are plain r²SCAN's. The spectrum is of independent electrons on a finer mesh, with the empty bands raised by HSE06's shift. Tauc's line is fitted where α is 100,000 to 400,000 per cm. The index is at 1550 nm, from that spectrum alone. The index leaves out the defects' absorption, below the Tauc gap or under 0.25 eV in r²SCAN. A nearly gapless cell's index can be a fifth from the others'.", "check_against_measurements": {"summary": "Against measurements on chalcogenide films and glasses, this method's mean error, and its root-mean-square error in a change, were: density 3% low and 4% (32 cases, and 1 with no value); Young's modulus 14% low and 20% (32 cases); index 7% high and 11% (18 cases); dielectric constant κ 4% high and 24% (8 cases, and 2 with no value); Tauc gap 22% low and 29% (27 cases). Over amorphous materials of all sorts, they were 1% high and 2% for 50 bond lengths, and 1% high and 13% for 53 coordination numbers. Between like materials the Tauc gap did no better than predicting no change. There were too few cases to judge dielectric constant κ. No formation energy or thermal conductivity was compared.", "properties": {"density": {"bar": "met", "least_change_taken_as_resolved": "10%"}, "Young's modulus": {"bar": "missed, with an error in a change of 20%, against a bar of 13% and 44% for predicting no change", "least_change_taken_as_resolved": "22%"}, "refractive index": {"bar": "missed, with an error in a change of 11%, against a bar of 3.5% and 22% for predicting no change", "least_change_taken_as_resolved": "13%"}, "mean bond length": {"bar": "missed, with an error in a change of 2.7% among films, against a bar of 2% and 22% for predicting no change", "least_change_taken_as_resolved": "4%"}, "mean coordination number": {"bar": "missed, with an error in a change of 13% (15% among films), against a bar of 10% and 69% for predicting no change", "least_change_taken_as_resolved": "17%"}}, "failed": {"Tauc gap, between like materials": "an error in a change of 29%, against a bar of 9% and 24% for predicting no change"}}, "atoms_in_the_cell": {"Ag": 12, "Te": 91}, "density_g_per_cm3": 6.237, "youngs_modulus_gpa": 28.792, "mean_coordination": 2.932, "mean_bond_length_angstrom": 2.878, "formation_energy_ev_per_atom": 0.096, "bulk_modulus_gpa": 21.711, "shear_modulus_gpa": 11.256, "failures": [], "structure_from_the_learned_potential": {"cubic_cell_side_angstrom": 14.878, "positions_angstrom": {"Ag": [[7.762, 3.765, 2.083], [10.533, 0.58, 9.887], [12.927, 11.473, 2.352], [12.434, 5.812, 10.575], [5.788, 11.618, 5.97], [9.911, 7.527, 6.966], [5.971, 14.728, 8.912], [9.938, 0.63, 1.152], [2.204, 9.882, 3.504], [12.081, 12.682, 6.651], [3.753, 5.153, 3.78], [14.599, 4.602, 7.136]], "Te": [[5.342, 11.442, 8.796], [8.699, 7.041, 14.551], [4.804, 5.399, 12.668], [3.591, 9.344, 7.993], [7.954, 7.339, 3.762], [14.33, 1.367, 4.413], [9.936, 2.314, 13.771], [5.2, 12.659, 12.259], [11.402, 13.879, 2.958], [13.301, 12.046, 14.547], [10.706, 9.754, 2.77], [14.439, 8.848, 11.873], [11.875, 14.422, 14.056], [7.58, 9.254, 9.884], [3.256, 1.658, 11.744], [10.738, 3.938, 7.868], [6.068, 2.302, 0.373], [1.479, 10.952, 10.549], [12.974, 2.072, 7.916], [0.221, 4.712, 10.225], [1.368, 11.225, 5.888], [6.71, 2.803, 8.384], [1.809, 2.905, 6.572], [14.697, 1.432, 10.943], [3.734, 4.589, 0.308], [12.799, 6.789, 13.159], [5.952, 5.996, 2.148], [11.634, 4.132, 0.147], [12.802, 14.057, 10.977], [12.598, 6.424, 7.847], [3.412, 13.236, 5.498], [9.162, 1.297, 7.541], [1.829, 3.267, 2.663], [5.579, 3.033, 4.208], [7.358, 14.36, 0.356], [14.304, 8.801, 7.732], [13.57, 4.16, 4.429], [11.848, 0.599, 5.718], [8.846, 11.958, 3.51], [1.372, 13.854, 2.151], [8.963, 14.546, 12.057], [10.038, 7.601, 9.86], [13.991, 2.242, 13.537], [6.593, 10.243, 2.215], [7.14, 3.745, 13.06], [13.313, 0.783, 1.815], [3.364, 13.594, 8.38], [5.635, 7.671, 6.812], [11.503, 10.029, 9.284], [8.911, 1.685, 3.577], [6.216, 0.348, 11.576], [10.737, 8.74, 13.775], [5.116, 1.372, 6.432], [4.932, 9.478, 4.422], [1.869, 7.119, 4.281], [13.739, 8.075, 4.759], [3.195, 10.804, 14.549], [0.433, 9.63, 1.251], [3.553, 9.566, 11.836], [1.601, 6.968, 7.128], [4.208, 4.346, 9.56], [7.005, 14.436, 3.139], [0.497, 4.644, 13.124], [8.062, 5.653, 5.942], [3.136, 0.988, 14.378], [1.724, 7.061, 11.046], [8.19, 10.07, 6.749], [10.748, 3.424, 10.779], [0.726, 0.36, 7.938], [6.86, 8.977, 12.611], [8.808, 11.753, 0.429], [8.098, 11.661, 12.48], [13.208, 7.86, 1.944], [8.28, 4.988, 10.318], [9.937, 5.66, 1.859], [3.793, 4.863, 6.77], [3.768, 1.146, 2.979], [14.851, 5.206, 1.281], [2.147, 7.034, 0.787], [11.361, 9.478, 5.474], [1.239, 13.718, 14.181], [7.561, 13.883, 6.764], [14.081, 12.532, 4.685], [12.136, 10.997, 11.86], [14.061, 12.869, 8.705], [9.626, 12.193, 7.951], [4.817, 8.629, 0.532], [5.855, 6.758, 9.662], [3.619, 12.179, 2.35], [10.86, 4.136, 4.727], [2.445, 13.591, 11.319]]}}, "structure_relaxed_by_dft": {"cubic_cell_side_angstrom": 15.09, "positions_angstrom": {"Ag": [[7.734, 3.805, 2.063], [10.762, 0.743, 10.286], [13.224, 11.685, 2.592], [12.682, 6.311, 10.387], [5.973, 11.486, 6.172], [9.512, 7.385, 7.38], [6.205, 14.18, 8.57], [10.097, 0.445, 1.223], [2.379, 9.929, 3.566], [12.411, 13.097, 7.005], [4.187, 5.332, 4.22], [14.912, 4.618, 7.116]], "Te": [[5.307, 11.47, 9.032], [8.759, 7.092, 14.504], [4.842, 5.356, 12.758], [3.483, 9.402, 8.047], [7.727, 7.602, 3.812], [14.592, 0.95, 4.72], [10.18, 2.48, 13.995], [5.016, 13.041, 12.536], [11.546, 14.01, 3.185], [13.291, 12.339, 14.871], [10.837, 9.993, 2.802], [14.569, 9.164, 12.077], [11.936, 14.773, 14.361], [7.578, 9.55, 9.77], [3.038, 1.714, 12.005], [10.929, 4.331, 7.461], [6.049, 2.299, 0.326], [1.408, 11.133, 10.681], [13.217, 2.234, 8.14], [0.039, 4.846, 10.41], [1.569, 11.3, 5.983], [6.929, 2.995, 8.721], [1.959, 2.91, 6.684], [14.674, 1.715, 11.392], [3.522, 4.633, 0.493], [12.775, 6.973, 13.063], [5.895, 5.964, 2.118], [11.849, 4.157, 0.386], [12.921, 14.395, 11.403], [12.86, 6.409, 7.662], [3.769, 13.2, 5.546], [9.466, 1.205, 7.845], [2.173, 3.428, 2.874], [5.818, 2.984, 4.597], [7.456, 14.719, 0.185], [14.674, 9.151, 7.295], [14.076, 3.858, 4.483], [11.953, 0.665, 6.117], [8.946, 12.021, 3.375], [1.389, 13.864, 2.084], [8.738, 14.987, 12.256], [10.236, 7.739, 10.031], [14.341, 2.531, 13.996], [6.814, 10.49, 1.947], [7.115, 3.817, 13.323], [13.409, 0.724, 2.135], [3.354, 13.763, 8.333], [5.519, 7.663, 7.138], [11.85, 10.029, 9.434], [8.911, 1.631, 3.441], [6.2, 0.18, 11.129], [10.756, 8.874, 13.789], [5.218, 1.44, 6.943], [5.406, 9.421, 4.317], [2.128, 7.206, 4.283], [13.919, 8.308, 4.649], [3.292, 10.816, 14.484], [0.249, 9.905, 1.467], [3.457, 9.626, 11.834], [1.569, 7.022, 7.171], [4.532, 4.442, 9.896], [7.012, 14.67, 3.042], [0.416, 5.069, 13.231], [7.887, 5.756, 5.847], [2.814, 1.058, 14.612], [1.878, 7.185, 11.301], [8.536, 10.277, 6.731], [10.862, 3.438, 11.353], [0.564, 0.43, 8.221], [7.01, 9.248, 12.546], [8.882, 11.956, 0.171], [8.133, 11.868, 12.536], [13.474, 7.864, 1.595], [8.643, 4.973, 10.585], [9.842, 5.73, 1.649], [3.782, 5.01, 7.002], [3.981, 1.318, 3.176], [15.011, 5.511, 1.311], [2.335, 7.251, 1.017], [11.265, 8.933, 5.362], [0.969, 13.792, 14.411], [8.21, 14.033, 6.737], [14.342, 12.69, 4.982], [12.471, 11.175, 12.026], [14.269, 13.219, 9.115], [10.09, 12.143, 8.171], [4.892, 8.675, 0.325], [6.013, 6.968, 9.852], [3.571, 12.122, 2.286], [11.334, 4.153, 4.66], [2.487, 13.959, 11.442]]}}, "run_times": ["melt and quench on the learned potential PET-MAD-S 1.6 (with VASP's single points, to correct its pressure), 6 runs (97 to 104 atoms): 3,930 to 8,994 s each on 4 vCPUs (AMD EPYC).", "r²SCAN+rVV10 relaxation in VASP, 6 runs (97 to 104 atoms): 913 to 2,766 s each on 16 vCPUs (AMD EPYC, Intel Xeon).", "a step, with no result, 4 runs: 108 to 148 s each on 16 vCPUs (AMD EPYC, Intel Xeon).", "r²SCAN+rVV10 elastic constants in VASP, 6 runs (97 to 104 atoms): 1,343 to 3,083 s each on 16 vCPUs (AMD EPYC, Intel Xeon).", "HSE06 levels in VASP, 4 runs (97 to 104 atoms): 203 to 461 s each on 16 vCPUs (AMD EPYC, Intel Xeon).", "r²SCAN optical spectrum in VASP, 4 runs (97 to 104 atoms): 929 to 1,121 s each on 16 vCPUs (AMD EPYC)."]}